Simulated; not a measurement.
{"formula": "NbFeB", "space_group": "Pmma", "property": "a calculation that gave no result", "of": {"calculation": "magnetocrystalline anisotropy", "settings": {"functional": "r2SCAN", "self-consistent": false}}, "method": {"name": "magnetocrystalline anisotropy, for the crystal as relaxed in r²SCAN", "program": "dft"}, "notes": ["The remaining notes are on the crystal's structure and ground state.", "r²SCAN puts the magnetic metals Cr, Fe and Co too low in energy beside many of their compounds, so one that has been made can seem unstable, most of all where that element is among its competing phases.", "A non-collinear magnetic order, of which none was calculated, may be lower.", "r²SCAN can give a metal moments that are too large, or that the real one lacks, and can choose the wrong order."], "caution": "The crystal's structure or ground state is in some doubt; see the notes after the results.", "structure": {"cell": {"a": 10.436, "b": 3.182, "c": 6.045}, "sites": [["Nb", "2e", 0.25, 0, 0.1423], ["Nb", "4i", 0.0458, 0, 0.76], ["Fe", "2f", 0.25, 0.5, 0.7914], ["Fe", "4j", 0.1271, 0.5, 0.426], ["B", "2e", 0.25, 0, 0.5492], ["B", "4j", 0.0853, 0.5, 0.0483]], "relaxed_in": "r²SCAN", "starting_structure": "a calculated one from the Alexandria database"}, "ground_state": {"method": "r²SCAN", "program": "dft", "energy_above_hull_meV_per_atom": 80, "magnetic_order": "antiferromagnetic", "kind_of_order_is_decided_in_this_method": false}, "notes_on_the_results": {"notes": ["The anisotropy is not settled, since the spins' response to spin–orbit coupling comes out unstable. An unstable response may be the method's fault, or the calculated collinear order may be no minimum.", "The remaining notes are on the crystal's structure and ground state.", "Another structure of this formula, one built by analogy in space group Cmcm, lies 27 meV per atom below the crystal.", "Another structure of this formula, one from the Materials Project in space group P-62m, lies 18 meV per atom below the crystal.", "The magnetic order is undecided, since the lowest states are too close to rank with confidence.", "In its magnetic order, a distortion shifts atoms by up to 0.02 Å, which is averaged out in the structure that is given."]}, "run_times": {"this_calculation": ["r²SCAN single point with force-theorem magnetic anisotropy, stopped by an error, 3 runs (18 atoms, 200 k-points, spin-polarised): 2.5 to 6.6 min each on 16 vCPUs (Intel Xeon), summing to 12 min."]}}